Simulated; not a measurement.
{"formula": "Ca", "space_group": "Fm-3m", "property": "sound speeds, the Debye temperature, and rough estimates of the thermal conductivity", "method": {"name": "Christoffel's equation for sound, starting from the crystal as relaxed in revTPSS", "program": "VASP 6.6.1", "run_in": "revTPSS", "by_quantity": ["Debye temperature, longitudinal speed of sound, transverse speed of sound: revTPSS, from the elastic constants"], "in_general": "The elastic constants, from strained cells in the ground state's own method, give the speeds and the Debye temperature. Cahill's model gives the conductivity of a glass, and Slack's formula a rough one for the crystal, with no scattering calculated and the anharmonicity guessed from Poisson's ratio. In our test on 51 measured crystals, with r²SCAN's elastic constants, Slack's was typically off by a factor of 2.6, either way. The ground state's own program gives the stresses. Our own scripts fit the elastic constants to them, and apply the published formulas."}, "structure": {"cell": {"a": 5.517}, "sites": [["Ca", "4a", 0, 0, 0]], "relaxed_in": "revTPSS", "starting_structure": "a measured one from the Crystallography Open Database"}, "values": {"longitudinal_sound_speed_of_a_polycrystal_in_km/s": 4.3, "shear_sound_speed_of_a_polycrystal_in_km/s": 2.37, "Debye_mean_of_the_sound_speeds_in_km/s": 2.55, "highest_sound_speed_in_any_direction_in_km/s": 4.89, "lowest_sound_speed_in_any_direction_in_km/s": 1.57, "acoustic_impedance_of_a_polycrystal_in_MRayl": 6.8, "Debye_temperature_from_the_elastic_constants_in_K": 219, "least_lattice_thermal_conductivity_at_300_K_by_Cahill's_model_in_W/(m_K)": 0.4, "lattice_thermal_conductivity_at_300_K_by_Slack's_formula_in_W/(m_K)": null}, "notes_on_the_results": {"notes": ["Sound, from the elastic constants by VASP's revTPSS: in a polycrystal 4.30 km/s lengthwise and 2.37 in shear, from a bulk modulus of 17.3 GPa, a shear modulus of 8.9 GPa and a density of 1.59 g/cm³. Its acoustic impedance is 6.8 MRayl.", "The three waves' speeds in km/s are 3.77, 3.12 and 3.12 along a. Over all directions they range from 1.57 to 4.89.", "Debye temperature: 219 K, from a mean speed of 2.55 km/s, which is over the single crystal's directions and weights the slowest waves most.", "Cahill's model gives 0.40 W/(m K) at 300 K for the conductivity that its lattice would have as a glass, which is roughly the least that it could have.", "In revTPSS it is a metal, whose electrons carry and scatter heat, so Slack's estimate is left out."]}, "run_times": {"this_calculation": ["The learned potential PET-OMat, finite-difference Hessian to precondition DFT's relaxation, 2 runs (1 atom): 1 s each on 4 vCPUs (AMD EPYC).", "VASP, revTPSS relaxation in a fixed cell for the elastic constants, 2 runs (1 atom, 21×21×21 k-mesh, 1 step): 81 s to 1.7 min each on 16 vCPUs.", "Together these used 49 vCPU-minutes."]}}